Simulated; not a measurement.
{"fragment": "CH3F", "formula": "CH3F", "face": "hexagonal MoSi₂(10-11)", "about": "Part of a network of reactions for the thermal atomic layer deposition of MoSi2 on itself. The slab was cut from the crystal at rev-vdW-DF2's lattice (a = 4.612, c = 6.600 Å), and is 6.8 Å thick, with its lowest 45% of atoms held and Si outermost. In rev-vdW-DF2 it had the lowest surface energy, by only 0.7%, of 24 endings of 6 low-index faces that aren't polar, each in its smallest cell, at chemical potentials midway between those of the film's equilibria with its two neighbouring solids. In rev-vdW-DF2's tests of this slab with Cl, CO and an adatom, a finer k-mesh than the energies' moved an energy of adsorption by up to 0.02 eV (1.5%), a wider cell (where the site was the same) by 0.02 eV (1.3%), and more held layers by 0.03 eV (2.0%), where the percentages are of those energies' mean size. The solid MoSi2 of a cycle's reactions is the usual form, against which this one's static energy is +0.028 eV an atom in rev-vdW-DF2. The film is taken to be this form of the crystal, though it may grow in another, or be amorphous.", "method": "Plane-wave PAW DFT. rev-vdW-DF2 made the structures and vibrations, from starts that learned potentials proposed, and r²SCAN+rVV10, optB88-vdW and RPBE are single points on those structures. optB88-vdW is close kin to rev-vdW-DF2, so their agreement shows little, and RPBE has no dispersion, so it binds large fragments too weakly. A star marks what is adsorbed. Each fragment is alone in its cell on a clean face, where a film that grows is crowded and rough. Energies are electronic, with no zero-point energy unless they say so. The slab is Mo18Si42, with its lowest 27 atoms held, in a cell of 1.07 nm² by 25 Å, with a dipole correction. Its k-mesh is 2×2 shifted for structures and 3×3 for energies, which are extrapolated from a Gaussian smearing of 0.2 eV. Each energy had a search for lower electronic states. rev-vdW-DF2's also tested for a magnet, and the other methods have spin only where it found one. Free molecules and solids were relaxed in rev-vdW-DF2 too, in cells and meshes of their own, and each method has one cutoff for them and the slab. Atoms count as bonded within 1.22 times the sum of their covalent radii plus 0.1 Å, and hollows of different stacking aren't told apart. Wavenumbers are with the slab held still, so by the reduced mass the stretch of a bond to one of its atoms is too low, by up to about half where that atom is much the lighter.", "search": "The learned potential PET-MAD relaxed 40 starts, which were made by docking it at random sites. It then tried 16 changes to the lowest. Another learned potential relaxed 96 more starts. DFT relaxed 5 of the proposed structures.", "known_errors": ["Against 9 binding energies of H, O and small molecules on Ru, Rh and Ir, derived from measurements, the mean absolute error was 0.33 eV (29% of the mean size) in rev-vdW-DF2, 0.49 (43%) in r²SCAN+rVV10, 0.33 (29%) in optB88-vdW and 0.29 (25%) in RPBE. In rev-vdW-DF2, all of them were too strong. RPBE's error is mostly that of NH₃ and two alkanes, which it binds too weakly or not at all. In rev-vdW-DF2, 7 differences between them of over 0.2 eV (0.61 on average) were 25% off, and 100% had the right sign. So rev-vdW-DF2 missed our pass mark (0.2 eV and 25%, with differences under 50% off and 85% right in sign). Trends between faces are barely tested. No measured case had a halogen, a precursor or a large ligand, or was on Mo or a compound.", "A random 75 early fragments were searched again, about three times as hard and from another seed. In rev-vdW-DF2 that found a state over 0.1 eV lower (3% of a mean formation energy) in 6 of them, by at most 0.8 eV. The larger ones among them had had about 50 to 65 starts on PET-MAD, where later ones have 112."], "adsorption_energy_eV": {"reaction": "CH3F(g) → CH3F*", "rev-vdW-DF2": -0.24, "r²SCAN+rVV10": -0.26, "optB88-vdW": -0.28, "RPBE": 0.08, "range": "0.36 eV, 167% of their mean size (0.04 eV without RPBE)", "signs": "differ, but only by RPBE's"}, "formation_energy_eV": {"reaction": "CH4(g) + HF(g) → CH3F* + H2(g)", "rev-vdW-DF2": 0.87, "r²SCAN+rVV10": 0.94, "optB88-vdW": 0.79, "RPBE": 1.28, "range": "0.49 eV, 51% of their mean size (0.15 eV without RPBE)", "signs": "agree"}, "desorption": {"about": "Whole, by detailed balance with an ideal gas, assuming that every collision sticks with no barrier, on 15 sites a nm². It may react sooner. The adsorbate's atoms vibrate harmonically on a rigid slab, with imaginary modes and those under 50 cm⁻¹ raised to that, which understates the entropy of what is loosely bound.", "°C": [200, 300, 400], "rev-vdW-DF2_zero_point_change_on_adsorbing_eV": 0.02, "free_energy_of_adsorption_at_10_Pa_eV": {"rev-vdW-DF2": [0.74, 0.93, 1.11], "r²SCAN+rVV10": [0.72, 0.91, 1.09], "optB88-vdW": [0.69, 0.88, 1.06]}, "log10_rate_constant_per_s": {"rev-vdW-DF2": [12.0, 12.3, 12.4], "r²SCAN+rVV10": [11.8, 12.1, 12.2], "optB88-vdW": [11.5, 11.8, 12.0], "range": [0.5, 0.5, 0.4]}, "unbound_at_this_structure_or_too_weakly_bound_for_a_rate_in": ["RPBE"]}, "in_rev-vdW-DF2": {"bonded": "no bond to the slab", "bonds_to_the_slab_Å": "none, and the nearest contact is 2.87 Å", "own_bonds_Å": {"C1–H2": 1.1, "C1–H3": 1.1, "C1–H4": 1.1, "C1–F5": 1.41}, "bader_charge_e": -0.03, "bader_charges_e": {"C1": 0.53, "H2": 0.03, "H3": 0.03, "H4": 0.04, "F5": -0.66}, "work_function_eV": {"clean": 5.07, "with_it": 4.76}, "largest_move_of_a_slab_atom_Å": 0.01, "wavenumbers_cm-1": "10i 37 52 64 94 96 973 1147 1151 1424 1433 1434 2941 3024 3038", "structure_Å": "C1 0.00 0.00 2.73; H2 0.92 -0.58 2.59; H3 0.04 0.94 2.16; H4 -0.17 0.20 3.80; F5 -1.09 -0.76 2.25"}, "run_times": ["a search for a fragment's poses with the learned potential PET-MAD (65 atoms): 151 s on 16 vCPUs (Intel Xeon).", "relaxations with a learned potential, and not DFT (65 atoms): 16 s on one shared H100.", "rev-vdW-DF2 relaxation of a slab, 6 runs (60 to 65 atoms): 35 to 287 s each on 16 vCPUs (AMD EPYC, Intel Xeon).", "rev-vdW-DF2 single point on a slab, with a search for lower electronic states, 3 runs (60 to 65 atoms): 21 to 174 s each on 16 vCPUs (AMD EPYC, Intel Xeon).", "r²SCAN+rVV10 single point on a slab, with a search for lower electronic states, 2 runs (60 to 65 atoms): 92 to 94 s each on 16 vCPUs (AMD EPYC, Intel Xeon).", "optB88-vdW single point on a slab, with a search for lower electronic states, 2 runs (60 to 65 atoms): 28 to 38 s each on 16 vCPUs (AMD EPYC, Intel Xeon).", "RPBE single point on a slab, with a search for lower electronic states, 2 runs (60 to 65 atoms): 25 to 33 s each on 16 vCPUs (AMD EPYC, Intel Xeon).", "rev-vdW-DF2 force constants of an adsorbate by finite differences in the DFT code (65 atoms): 817 s on 16 vCPUs (Intel Xeon)."]}